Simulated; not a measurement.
{"property": "capture of carriers at a defect's level", "host": "Hf₀.₅Zr₀.₅O₂ in hafnia's polar orthorhombic form, with Hf and Zr in alternate (001) planes", "formula": "HfZrO4", "space_group": "Pc", "defect": "Ga on a site of Hf next to a vacancy of O", "symbol": "Ga_Hf–v_O", "level": "(0/-1)", "lies_on": "site 2 of O's 4 kinds (2 Hf and 1 Zr at a mean 2.11 Å in the crystal)", "series": ["Capture at the levels of Ga_Hf–v_O in Hf₀.₅Zr₀.₅O₂ in hafnia's polar orthorhombic form, with Hf and Zr in alternate (001) planes", "Capture at the (0/-1) level of Ga_Hf in Hf₀.₅Zr₀.₅O₂ in hafnia's polar orthorhombic form, with Hf and Zr in alternate (001) planes, alone and with a neighbouring defect", "Capture at the (0/-1) level of v_O in Hf₀.₅Zr₀.₅O₂ in hafnia's polar orthorhombic form, with Hf and Zr in alternate (001) planes, alone and with a neighbouring defect"], "method": "Every value is calculated by DFT, and not measured, in our plane-wave PAW DFT code. Each is under its method's name: the screened hybrid HSE06; DD-r²SCAN, which is r²SCAN with a share of 1/ε∞ = 0.205 of unscreened exact exchange; the middle-range hybrid HISS; or plain r²SCAN, whose gap is too narrow. The cell has 144 sites, on r²SCAN's lattice, with one mean-value k-point and smooth cutoffs centred on 510 eV (HSE06 and HISS) and 540 eV (DD-r²SCAN and r²SCAN). Each charge's start came from a search of many sites, shapes and spins in r²SCAN and HSE06, on an earlier build. HSE06 relaxed those starts. To find two states that a downhill path joins, one charge's structure is then given the other charge and relaxed. Each method relaxed both states at those spins, and followed each along the line through the minima, with closed shells kept unpolarised. Lower electronic states were searched for at both minima's structures, and not at the other points. The points take a looser SCF tolerance than the default, which moved a test's energy by under 0.2 meV. Where the carrier leaves its orbital on the defect, the difference of the two curves is extended as a straight line. Levels have Kumagai and Oba's correction (Phys. Rev. B 89, 195205), and count from that method's own band edges. The ions beyond the cell are added, as a second vibration that a point charge displaces, to the relaxation energies, Huang–Rhys factors, light, barriers and cross-sections. Cross-sections follow Alkauskas, Yan and Van de Walle (Phys. Rev. B 90, 075202), on each method's anharmonic curves. All take HSE06's electron–phonon coupling with the bands within 26 meV of the edge, uncorrected for the cell's charge, and a point charge's Sommerfeld factor at HSE06's harmonic mean mass. That analysis is by our own code. There is no spin–orbit coupling, dispersion term, vibrational entropy or narrowing of the gap by vibrations.", "lab_check": {"result": "This kind missed most of the marks that were set before it was compared with measurements. Only its levels passed. The figures are HSE06's, mostly for Si, Ge and GaN, and no gate oxide or silicon nitride was checked.", "levels": "Passed in HSE06 and DD-r²SCAN, and missed in the other two. 55 of 57 were found, and missed by 0.13 eV on average (10% of the gap), and by up to 0.67. DD-r²SCAN's missed by 0.13, HISS's by 0.18 and r²SCAN's by 0.28. Differences within a host missed by 0.14 eV, which is 90% of their mean size, though those over 0.2 eV had the right sign in 93% of pairs. The only three in oxides (Ga₂O₃ and ZnO) were all about 0.4 eV too shallow (34 to 71% of their depth). HSE06's gaps of GaN and AlN are 8% too narrow, and the other hybrids' 5 to 16% too wide. Oxides' gaps may be further off.", "relaxation_energies": "Missed. 20 were too large by 0.17 eV on average (53% of the measured mean), as an offset and not a factor, and the other hybrids' were larger still. In GaN about 0.07 eV of that comes from how the measured ones are defined. Changes within a host were good to 28%, and those over 0.1 eV had the right sign in 96% of pairs. Ten phonon energies were 37% too low, largely as they leave out the ions beyond the cell.", "light": "Missed. All 16 energies were too low, by 0.45 eV on average (17%; DD-r²SCAN's missed by 12% and HISS's by 11%) and by up to 1.3 in ZnO, though changes over 0.2 eV within a host all had the right sign. Ten widths in GaN were within 11% on average, but their order was unreliable.", "cross_sections": "Missed badly. 30 of 44 got a value. The 16 that release under three times their relaxation energy were off by a median factor of 10, and by up to 10⁵. The other 14 were off by a median factor of about 6,000, and by up to 10¹⁰ or more, nearly all too low, as were all 7 at attractive centres.", "barriers": "Missed. The cross-sections' own had a value for only 11, which missed by 0.02 eV on average, or as much as their size. Of the 16 classical barriers on the curves, 8 were under 0.1 eV, and the rest were 0.12 to 2.3 eV. So a high barrier or a small cross-section here doesn't show that the real capture is slow."}, "known_error": "A random sample, of 69 levels of 25 defects, was repeated in HSE06 in a cell about twice as large, at one k-point. In gaps over 2 eV the levels moved by 0.3% of the gap on average, the relaxation energies by 1.5% of their mean and the barriers by 5% of theirs. In narrower gaps those were 1.3%, 7% and 27%, the last mostly in a few cases. Cross-sections typically moved under twofold, but at worst by over 10⁵ (in Ge). By the later, fuller set of those repeats, about one in nine distances between the minima, and one in seven Huang–Rhys factors, moved by 10% or more. Searching 26 crossings in all coordinates changed their barriers by about 20% of their mean, and lowered 5 by over 0.1 eV. In a small cell, VASP's HSE06 repeated 172 sums of the two relaxation energies to 0.3% of their mean in the wider gaps, and to 0.5% in the narrower. In one more it ended in another electronic state, and was 55% higher. A barrier that rests on an extended curve is rough. Searching 61 defects again, with three times the random moves, found a lower state at 7 of their 183 stable charges (4%).", "definitions": "Q is the mass-weighted distance along the straight line from the higher charge's minimum (x = 0) to the lower's (x = 1). A charge's relaxation energy is its energy at the other's structure above its own minimum. Its phonon energy is from the cell's curvature along Q about that minimum, and its Huang–Rhys factor counts the phonons in its relaxation. A barrier on the curves is the least classical energy at which the two states meet, with the carrier at its band's edge. Tunnelling or a crossing off the line can make a real activation energy far lower, and a repulsive centre's field adds to it. Marcus's is (released − λ)²/4λ, for the mean relaxation energy λ, where the two are within twofold. A capture is inverted if it releases more than the final charge's relaxation energy. Light's energies are vertical ones, between the level and that band's edge. They're given where they lie in the gap and both charges keep the carrier on the defect, and don't show that it glows. A width is at half height, for a Gaussian. It takes one vibration along the line for all those in the cell, and so is narrower than they would give wherever soft and stiff ones both take part. A cross-section is for direct capture by many phonons alone, into one final structure, and is the coefficient over √(3kT/m), with the density-of-states mass. It leaves out capture through excited or hydrogen-like states, other vibrations, Auger capture and light, so a real one can be far larger. The carrier is taken to be in its band, though many oxides trap holes by themselves. A host's atom between the sites, with an empty site beside it, has sometimes just swung aside by about 1 Å, with its bonds whole. A small v is a vacancy.", "notes_with_values_in_HSE06_unless_they_name_another_method": ["In this host HSE06 traps a hole with no defect, about 0.35 eV from its band's edge. So a defect binds one only by as much as its level is deeper than that.", "Some of these results are doubtful; see the notes after them."], "band_gap_eV": {"HSE06": 5.62, "DD-r²SCAN": 6.33, "HISS": 6.49, "r²SCAN": 4.47}, "level_above_valence_band_eV": {"HSE06": 3.34, "DD-r²SCAN": 3.79, "HISS": 4.0, "r²SCAN": 2.56}, "distance_between_the_minima_u½Å": {"HSE06": 7.06, "DD-r²SCAN": 7.16, "HISS": 7.11, "r²SCAN": 6.84}, "longest_move_of_an_atom_Å": {"HSE06": 0.8, "DD-r²SCAN": 0.81, "HISS": 0.8, "r²SCAN": 0.77}, "part_of_each_relaxation_energy_from_ions_beyond_the_cell_eV": 0.29, "states": [{"charge": 0, "net_spin_μB": 1, "structure_in_HSE06": "One Ga lies on a 7-fold site of Hf, with 5 O at 1.99 to 2.26 Å. A 3-fold site of O is empty, 2.17 Å from the Ga.", "relaxation_energy_eV": {"HSE06": 1.72, "DD-r²SCAN": 1.78, "HISS": 1.86, "r²SCAN": 1.6}, "phonon_energy_meV": {"HSE06": 23, "DD-r²SCAN": 23, "HISS": 24, "r²SCAN": 22}, "Huang_Rhys_factor": {"HSE06": 67.0, "DD-r²SCAN": 68.0, "HISS": 69.0, "r²SCAN": 63.0}}, {"charge": -1, "net_spin_μB": 0, "structure_in_HSE06": "One Ga lies 0.77 Å from a 7-fold site of Hf, with 3 O at 1.99 to 2.38 Å. A 3-fold site of O is empty, 1.48 Å from the Ga.", "relaxation_energy_eV": {"HSE06": 1.6, "DD-r²SCAN": 1.62, "HISS": 1.7, "r²SCAN": 1.48}, "phonon_energy_meV": {"HSE06": 19, "DD-r²SCAN": 19, "HISS": 19, "r²SCAN": 19}, "Huang_Rhys_factor": {"HSE06": 74.0, "DD-r²SCAN": 75.0, "HISS": 77.0, "r²SCAN": 67.0}}], "electron_capture": {"reaction": "Ga_Hf–v_O(0) + e⁻ → Ga_Hf–v_O(-1)", "centre": "neutral", "energy_released_eV": {"HSE06": 2.28, "DD-r²SCAN": 2.54, "HISS": 2.5, "r²SCAN": 1.9}, "barrier_on_the_curves_eV": {"r²SCAN": 0.07}, "Marcus's_barrier_eV": {"HSE06": 0.06, "DD-r²SCAN": 0.1, "HISS": 0.07, "r²SCAN": 0.02}, "emitted_light_eV": {"HSE06": 0.69, "DD-r²SCAN": 0.92, "HISS": 0.8, "r²SCAN": 0.42}, "its_width_at_0_K_eV": {"HSE06": 0.44, "DD-r²SCAN": 0.44, "HISS": 0.44}, "absorbed_light_that_frees_the_carrier_eV": {"HSE06": 4.0, "DD-r²SCAN": 4.32, "HISS": 4.36, "r²SCAN": 3.5}, "direct_multiphonon_cross_section_at_300_K_cm²": {"HSE06": 3.9e-17, "DD-r²SCAN": 2.1e-18, "HISS": 1.2e-17, "r²SCAN": 4.3e-16}, "its_range_among_the_hybrids_in_decades": 1.3, "in_HSE06": {"coupling_eV_per_u½Å": 0.0042, "coupling_taken_at": "Ga_Hf–v_O(-1)", "Sommerfeld_factor_at_300_K": 1.0, "coefficient_at_300_K_cm³_per_s": 3.4e-10, "cross_section_cm²": {"150 K": 2.9e-17, "450 K": 5.9e-17}, "its_activation_energy_near_300_K_eV": 0.02}}, "hole_capture": {"reaction": "Ga_Hf–v_O(-1) + h⁺ → Ga_Hf–v_O(0)", "centre": "attractive", "energy_released_eV": {"HSE06": 3.34, "DD-r²SCAN": 3.79, "HISS": 4.0, "r²SCAN": 2.56}, "Marcus's_barrier_eV": {"HSE06": 0.43, "DD-r²SCAN": 0.64, "HISS": 0.69, "r²SCAN": 0.17}, "emitted_light_eV": {"HSE06": 1.62, "DD-r²SCAN": 2.01, "HISS": 2.14, "r²SCAN": 0.97}, "its_width_at_0_K_eV": {"HSE06": 0.46, "DD-r²SCAN": 0.47, "HISS": 0.48, "r²SCAN": 0.46}, "absorbed_light_that_frees_the_carrier_eV": {"HSE06": 4.93, "DD-r²SCAN": 5.41, "HISS": 5.69, "r²SCAN": 4.05}, "doubts_on_the_cross_section": "An attractive centre often captures much faster through its hydrogen-like states.", "direct_multiphonon_cross_section_at_300_K_cm²": {"HSE06": 3.2e-22, "DD-r²SCAN": "under 1e-24", "HISS": "under 1e-24", "r²SCAN": 4.8e-18}, "in_HSE06": {"coupling_eV_per_u½Å": 0.0015, "coupling_taken_at": "Ga_Hf–v_O(0)", "Sommerfeld_factor_at_300_K": 9.0, "coefficient_at_300_K_cm³_per_s": 2.4e-15, "cross_section_cm²": {"150 K": 3.9e-23, "450 K": 2.5e-21}, "its_activation_energy_near_300_K_eV": 0.11}}, "agreement_between_methods": {"the_level_lies": {"in the gap's upper half": "HSE06, DD-r²SCAN, HISS and r²SCAN"}, "the_lower_barrier_on_the_curves_is": {"the electron's": "HSE06, DD-r²SCAN, HISS and r²SCAN"}, "the_electron's_capture_is": {"inverted": "HSE06, DD-r²SCAN, HISS and r²SCAN"}, "the_hole's_capture_is": {"inverted": "HSE06, DD-r²SCAN, HISS and r²SCAN"}, "range_of_λ_among_the_hybrids_as_percent_of_its_mean": 7}, "atoms_in_HSE06": {"orbital_that_takes_the_carrier": "By Löwdin's projections at x = 0.43 and one k-point, which can make like atoms differ, it has 46% on Ga1 (mostly s), 9% on Hf1 (mostly d), 8% on Zr1 (mostly d) and 7% on O2 (mostly p), and 2% on the half of the atoms that is furthest from the defect.", "bonds_and_near_distances_that_change_most_Å_from_0_to_-1": ["O3–Ga1 2.051 → 2.911", "Hf1–Ga1 3.973 → 3.124", "O5–Ga1 2.261 → 3.085", "Zr1–Ga1 3.988 → 3.522", "O2–Ga1 2.047 → 2.376", "Zr2–O3 2.254 → 2.138", "Hf2–O5 2.188 → 2.093", "Zr3–O2 2.143 → 2.064", "Zr1–Hf1 3.725 → 3.648"], "shortest_distances_between_a_vacancy's_neighbours_Å": ["Hf–Ga 3.97 → 3.12 (3.77 in the perfect crystal)", "Zr–Hf 3.73 → 3.65 (3.43 in the perfect crystal)", "Zr–Ga 3.99 → 3.52 (3.72 in the perfect crystal)"], "columns": "atom | place at x = 0, in Å from the defect's middle | move to x = 1, in Å | moments at x = 0 and 1, in μB | Bader charges likewise", "nearest_atoms": ["Ga1 | 0.52 -0.82 0.47 | -0.55 0.57 -0.04 | 0.37 0.00 | 1.50 0.87", "O1 | 0.91 0.15 2.17 | -0.04 0.00 -0.01 | 0.04 0.00 | -1.35 -1.35", "O2 | 2.04 0.18 -0.46 | 0.05 0.02 -0.07 | 0.08 0.00 | -1.36 -1.35", "O3 | 1.64 -2.18 1.52 | 0.03 -0.12 0.06 | 0.00 0.00 | -1.37 -1.34", "O4 | -0.98 -1.85 1.45 | -0.06 0.07 0.00 | 0.04 0.00 | -1.35 -1.36", "O5 | 1.44 -2.26 -1.01 | 0.13 -0.13 -0.10 | 0.02 0.00 | -1.37 -1.35", "O6 | -1.22 2.92 -1.01 | 0.00 0.06 0.00 | 0.02 0.00 | -1.43 -1.42", "Hf1 | -2.40 1.87 0.34 | 0.05 -0.02 -0.02 | 0.09 0.00 | 2.71 2.69", "Zr1 | 0.10 1.89 -2.42 | 0.00 -0.03 0.04 | 0.10 0.00 | 2.67 2.68", "O7 | -3.06 0.16 -0.49 | -0.03 -0.01 0.01 | 0.01 0.00 | -1.39 -1.39", "O8 | -1.35 -2.00 -1.15 | 0.01 0.00 0.00 | 0.03 0.00 | -1.34 -1.35", "Zr2 | 0.04 -3.19 2.75 | 0.02 0.04 -0.04 | 0.01 0.00 | 2.74 2.74", "Hf2 | 2.98 -3.19 0.23 | -0.01 0.01 0.00 | 0.00 0.00 | 2.78 2.78", "Zr3 | 2.63 -0.86 -2.25 | -0.01 -0.01 0.03 | 0.01 0.00 | 2.75 2.75"]}, "curves_in_HSE06": {"columns": "x | Q in u½Å | the cell's energy in eV above its own minimum, of Ga_Hf–v_O(0) | of Ga_Hf–v_O(-1). Brackets mark a point that the curve leaves out, as one charge's electrons are changing their state there or before it, and a dash one that wasn't obtained.", "points": ["-0.62 | -4.39 | 2.676 | 5.006", "-0.51 | -3.57 | 1.468 | 3.683", "-0.37 | -2.63 | 0.653 | 2.693", "-0.25 | -1.78 | 0.248 | 2.088", "0.00 | 0.00 | 0.000 | 1.309", "0.14 | 1.01 | 0.049 | 1.002", "0.29 | 2.02 | 0.171 | 0.739", "0.43 | 3.03 | 0.341 | 0.507", "0.57 | 4.03 | 0.549 | 0.307", "0.71 | 5.04 | 0.797 | 0.147", "0.86 | 6.05 | 1.088 | 0.040", "1.00 | 7.06 | 1.430 | 0.000", "1.27 | 9.00 | 2.272 | 0.176", "1.50 | 10.56 | 3.179 | 0.636", "1.71 | 12.07 | 4.322 | 1.442", "1.91 | 13.50 | (5.756) | 2.660"]}, "host_crystal": {"primitive_cell_Å": ["0.0000 5.0511 0.0000", "-0.0077 0.0000 5.0781", "5.2654 0.0000 -0.0080"], "supercell_matrix": [[-2, 1, -1], [1, -2, -1], [-1, -2, 1]], "nearest_image_Å": 12.5, "means_over_directions_in_r²SCAN": {"optical_permittivity": 4.88, "static_permittivity": 23.6, "mean_longitudinal_optical_phonon_meV": 83}, "masses_of_one_band_and_valley_in_HSE06": {"electron": {"density_of_states": 1.8, "harmonic_mean": 1.8}, "hole": {"density_of_states": 2.5, "harmonic_mean": 1.7}}}, "notes_on_the_results": {"notes_with_values_in_HSE06_unless_they_name_another_method": ["Ga_Hf–v_O(0) is never the lowest charge (a negative U), by at least 0.41 eV: +1 and -1 are equal at 3.74 eV from the valence band's edge.", "In HSE06, DD-r²SCAN, HISS and r²SCAN an atom moves by over 0.6 Å, so one straight vibration describes the change only roughly."]}, "run_times": ["HSE06 relaxation and search for lower electronic states in our DFT code, 3 runs (143 atoms): 27 to 38 s each on one H100.", "HSE06 in our DFT code: both charges' relaxations, the points of both curves, and the searches for lower electronic states (143 atoms): 269 s on one H100.", "HSE06 relaxation of the perfect supercell, and band edges in the primitive cell, in our DFT code (144 atoms): 24 s on one H200.", "HSE06 electron–phonon couplings with the band edges in our DFT code (143 atoms): 140 s on one H100.", "DD-r²SCAN in our DFT code: both charges' relaxations, the points of both curves, and the searches for lower electronic states (143 atoms): 327 s on one H100.", "DD-r²SCAN relaxation of the perfect supercell, and band edges in the primitive cell, in our DFT code (144 atoms): 24 s on one H200.", "HISS in our DFT code: both charges' relaxations, the points of both curves, and the searches for lower electronic states (143 atoms): 332 s on one H100.", "HISS relaxation of the perfect supercell, and band edges in the primitive cell, in our DFT code (144 atoms): 34 s on one H200.", "r²SCAN in our DFT code: both charges' relaxations, the points of both curves, and the searches for lower electronic states (143 atoms): 1,113 s on 32 vCPUs (Intel Xeon 6975P-C).", "r²SCAN relaxation of the perfect supercell, and band edges in the primitive cell, in our DFT code (144 atoms): 17 s on 32 vCPUs (AMD EPYC)."]}